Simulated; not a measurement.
{"formula": "RhSnTe", "space_group": "P2_1/c", "property": "refractive index and optical absorption", "method": {"name": "r²SCAN by independent particles, moved to HSE06's gap, without excitons, local fields, phonons or spin–orbit coupling", "program": "dft", "known_error": "In our tests on 54 crystals with direct gaps over 1.2 eV, it missed the refractive index measured below the gap by 3% on average, while Abbe numbers were about a quarter too high, and absorption near the edge was often only half the measured."}, "notes": ["If p, d or f levels of Te form a band edge, spin–orbit coupling mixes them, which can brighten a weak or forbidden transition, though not one that parity forbids.", "The onsets share the error of HSE06's gap. In our tests on 13 compounds of Ru, Rh or Os without moments, to which it gave under 2.3 eV, HSE06's gap was always wider than the measured one, by 0.35 eV on average.", "Coordinates of k are in the reciprocal axes of the conventional cell."], "caution": "The crystal's structure or ground state is in some doubt; see the notes after the results.", "structure": {"cell": {"a": 6.723, "b": 6.642, "c": 6.815, "beta": 116.92}, "sites": [["Rh", "4e", 0.234, 0.0024, 0.2162], ["Sn", "4e", 0.1506, 0.6517, 0.3344], ["Te", "4e", 0.3441, 0.1283, 0.6316]], "relaxed_in": "r²SCAN", "starting_structure": "a calculated one from the Open Quantum Materials Database"}, "values": {"refractive_index_at_long_wavelengths": 4.77, "electronic_permittivity": 22.7, "refractive_index_at_589_nm": 4.71, "refractive_index_at_589_nm_by_polarisation": {"along b": 4.67, "at 12° from a": 4.5, "at 15° from c": 4.99}, "birefringence_at_long_wavelengths": 0.564, "birefringence_at_589_nm": 0.488, "abbe_number": null, "onset_of_direct_absorption_at_1_per_μm_eV": 0.84, "onset_above_band_gap_eV": 0.32, "onset_of_direct_absorption_at_10_per_μm_eV": 1.08, "direct_absorption_at_589_nm_per_μm": 44, "efficiency_of_an_ideal_solar_cell_0.5_μm_thick_by_direct_absorption_percent": 12.3}, "ground_state": {"method": "r²SCAN", "program": "dft", "energy_above_hull_meV_per_atom": 0, "magnetic_order": "none"}, "notes_on_the_results": {"notes": ["Every transition is moved up by 0.18 eV, which makes the least direct gap 0.66 eV, as in HSE06. The band gap in HSE06 is 0.51 eV, and without phonons nothing is absorbed between the two.", "The transition across r²SCAN's least direct gap, at the zone-boundary point k = (0.5, 0, 0), is weak: its Kane energy 2|p|²/m is 0.10 eV, as a mean over polarisations. The first transition at that point whose mean Kane energy is 1 eV or more lies 0.93 eV higher.", "The polarisations' onsets lie close together: their spread, from where one reaches 1 per μm to where all do, is 0.07 eV.", "Up to 8 eV, the mean ε₂, smoothed by 0.1 eV, has a peak of 22 at 2.5 eV.", "Light of 589 nm lies above the direct gap, so the index there is the real part of a complex one, which we haven't tested and which can change fast with the wavelength. The mean index doesn't rise from 656 nm to 486, where it is 4.82 and 4.29, so it has no Abbe number.", "Sunlight (AM1.5G) offers 66.4 mA/cm² above the band gap of 0.51 eV, of which a film 500 nm thick on a mirror, with no reflection at its front, absorbs 53.6 by direct transitions. With only the radiative loss of a perfect absorber with that gap, a film's efficiency would be 12.3%.", "The remaining notes are on the crystal's structure and ground state.", "Learned potentials relaxed some other structures of this formula and put them higher, and DFT didn't calculate them, so one may still be lower.", "In r²SCAN, a gap as narrow as this crystal's is often half the real one, or less."]}, "run_times": {"this_property": ["HSE06 single point with band energies, 2 runs (12 atoms, 64 k-points, bands at 5 k-points): 53 to 55 s each on 16 vCPUs.", "HSE06 single point (12 atoms, 64 k-points): 3.4 min on 16 vCPUs (AMD EPYC).", "r²SCAN single point with independent-particle optics, 2 runs (12 atoms, 120 k-points): 39 s (1 k-point for the optics, 36 empty bands) and 29 min (71 empty bands, k·p interpolation between the k-points) on 4 vCPUs (AMD EPYC).", "Together these used 3.3 vCPU-hours."]}}